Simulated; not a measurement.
{"formula": "KYP2S6", "space_group": "P-1", "property": "relaxed structure and formation energy", "method": {"name": "r²SCAN", "program": "dft", "known_error": "On compounds other than oxides and halides in our tests, it missed measured formation enthalpies by 0.06 eV per atom and volumes by 1.6% on average. Its competing phases and elements may have used any of our builds. Put on one zero, their energies agreed within 0.13 meV per atom in nine of ten, but about one magnetic run in fifty ended in another state."}, "notes": ["A learned potential took the relaxation's first steps, and DFT finished it. No distortion of lower symmetry was looked for, except any that an order of spins or orbitals brings, so the crystal may be unstable against one.", "The hull is built from a list of measured and predicted phases of these elements, in the same method. Most of those were relaxed by a learned potential and then loosely by DFT, which in a few left the potential's cell as it was.", "In our tests the cohesive energies of 22 transition metals missed by 0.4 eV per atom on average, and a compound carries its elements' errors in proportion.", "A label such as P1 counts that element's sites, in the structure's order.", "Our list of phases has no other structure of this formula, so none was compared.", "The gap in r²SCAN is typically 20 to 30% too narrow, by our tests."], "values": {"formation_energy_eV_per_atom": -1.133, "energy_above_hull_meV_per_atom": 0, "cohesive_energy_eV_per_atom": 4.08, "band_gap_eV": 2.88, "gap_is_direct": false, "least_direct_gap_eV": 3.0, "density_g_per_cm3": 2.64, "volume_Å3_per_atom": 24.08, "magnetic_order": "none", "dimensions_of_bonding": 3, "is_polar": false, "nearest_neighbours_Å": {"P–S": 2.01, "Y–S": 2.79, "K–S": 3.15}, "neighbours": {"K": "8 S at 3.15 to 3.54 Å [1 more S at 4.12 Å]", "Y": "8 S at 2.79 to 3.41 Å", "P1 and P2": "3 S at 2.01 to 2.05 Å and 1 P at 2.24 to 2.27 Å", "S1 and S6": "1 P at 2.01 to 2.02 Å, 1 Y at 2.79 to 2.86 Å and 1 K at 3.18 to 3.20 Å", "S2": "1 P at 2.01 Å, 1 Y at 2.80 Å and 2 K at 3.15 and 3.54 Å", "S3": "1 P at 2.03 Å, 1 Y at 2.83 Å and 2 K at 3.22 and 3.33 Å", "S4": "1 P at 2.03 Å, 2 Y at 2.84 and 3.41 Å and 1 K at 3.38 Å", "S5": "1 P at 2.05 Å, 2 Y at 2.96 and 3.06 Å and 1 K at 3.28 Å"}, "shortest_distances_of_other_pairs_Å": {"Y–P": 3.37, "K–P": 3.76}, "lowest_mixture_of_other_formulas": [{"formula": "K3Y3P4S16", "space_group": "C2/c", "share_of_atoms": 0.52, "formation_energy_eV_per_atom": -1.264, "structure_is_by_analogy": true}, {"formula": "KYP2S7", "space_group": "P2_1/c", "share_of_atoms": 0.44, "formation_energy_eV_per_atom": -1.061, "structure_is_by_analogy": true}, {"formula": "P", "share_of_atoms": 0.04}], "energy_above_that_mixture_meV_per_atom": -9}, "structure": {"cell": {"a": 7.116, "b": 7.31, "c": 9.282, "alpha": 86.38, "beta": 88.01, "gamma": 89.61}, "sites": [["K", "2i", 0.0258, 0.097, 0.2457], ["Y", "2i", 0.4684, 0.6184, 0.2412], ["P", "2i", 0.1512, 0.5274, 0.5263], ["P", "2i", 0.4425, 0.8908, 0.9352], ["S", "2i", 0.16, 0.5043, 0.7441], ["S", "2i", 0.2139, 0.7769, 0.4343], ["S", "2i", 0.2131, 0.7916, 0.0491], ["S", "2i", 0.3217, 0.3373, 0.4376], ["S", "2i", 0.3585, 0.3124, 0.0513], ["S", "2i", 0.406, 0.0133, 0.7383]], "relaxed_in": "r²SCAN", "before_relaxation": {"source": "a guess, made by putting other elements into another crystal's structure, and relaxing or resizing it with learned potentials", "space_group": "P-1", "cell": {"a": 7.166, "b": 7.359, "c": 9.249, "alpha": 86.18, "beta": 88.26, "gamma": 89.45}, "sites": [["K", "2i", 0.0327, 0.1037, 0.2449], ["Y", "2i", 0.4702, 0.6192, 0.2423], ["P", "2i", 0.1508, 0.5281, 0.5266], ["P", "2i", 0.4404, 0.8929, 0.9347], ["S", "2i", 0.1612, 0.5066, 0.7451], ["S", "2i", 0.2119, 0.7755, 0.4332], ["S", "2i", 0.2142, 0.7943, 0.0502], ["S", "2i", 0.3237, 0.3394, 0.4415], ["S", "2i", 0.3642, 0.3122, 0.0539], ["S", "2i", 0.4008, 0.0171, 0.7382]]}}, "notes_on_the_results": {"notes": ["Through its 8 S, Y shares edges with 2 Y and 3 P, and corners with 2 P. Through its 3 S, P1 shares edges with 2 Y. Through its 3 S, P2 shares an edge with 1 Y, and corners with 2 Y. That count leaves out K.", "The formation energy is relative to bcc K, hcp Y (ferromagnetic in r²SCAN, unlike the real metal; the moments lower that metal by about 40 meV per Y atom), black P (measured enthalpies usually start from red P or else from white P, which lies higher) and orthorhombic S₈.", "The relaxed crystal is itself among the listed phases, one built by analogy with a form of NaErP₂S₆.", "No moments survive from a start with parallel spins.", "The band gap is indirect, from the zone-boundary point k = (0, 0.5, 0.5) to the zone-boundary point k = (0.5, 0, 0.5). The least direct gap lies at the zone-boundary point k = (0.5, 0, 0.5). Here k is in the reciprocal axes of the conventional cell."]}, "run_times": {"relaxation_and_ground_state": ["The learned potential PET-MAD, first guess at the structure, which DFT may not use (20 atoms): 11 s on 4 vCPUs (Intel Xeon).", "r²SCAN single point, 2 runs (20 atoms): 5 s (24 k-points, spin-polarised) and 6 s (80 k-points) on 16 vCPUs (AMD EPYC).", "r²SCAN relaxation (20 atoms, 24 k-points, 8 steps): 6 s on 16 vCPUs (AMD EPYC).", "r²SCAN single point with band energies, 2 runs (20 atoms, 24 k-points): 7 s (bands at 21 k-points) and 16 s (bands at 89 k-points) on 16 vCPUs (Intel Xeon).", "Together these used 11 vCPU-minutes."]}}